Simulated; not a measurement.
{"formula": "Zr2CuAl8", "space_group": "P4/mmm", "property": "plasma frequency and Fermi velocity", "method": {"name": "r²SCAN", "program": "The DFT code and BoltzTraP2 26.3.1", "known_error": "In our tests on 28 metals, its plasma frequencies missed the measured ones by 13% in the median and were mostly too high, most of all in the magnets Fe and FeSn, at 1.7 and 2.6 times the measured."}, "notes": ["BoltzTraP2 interpolated the bands from 702 irreducible k-points. The sums over the Fermi surface are at 300 K, without spin–orbit coupling. The plasma frequency is Drude's, unscreened. All electrons are taken to have one mean free path λ, which isn't calculated. Correlations that make electrons heavier are left out."], "values": {"plasma_frequency_eV": 4.41, "rms_fermi_velocity_1e5_m_per_s": 5.84, "resistivity_times_mean_free_path_1e-16_ohm_m2": 15.7, "lowest_plasma_frequency_eV": 4.18, "highest_plasma_frequency_eV": 4.53, "resistivity_times_mean_free_path_along_best_axis_1e-16_ohm_m2": 15.0, "resistivity_times_mean_free_path_along_worst_axis_1e-16_ohm_m2": 17.1}, "structure": {"cell": {"a": 4.112, "c": 10.891}, "sites": [["Zr", "2g", 0, 0, 0.3185], ["Cu", "1a", 0, 0, 0], ["Al", "2e", 0, 0.5, 0.5], ["Al", "2h", 0.5, 0.5, 0.3048], ["Al", "4i", 0, 0.5, 0.1261]], "relaxed_in": "r²SCAN", "starting_structure": "a calculated one from the Alexandria database"}, "ground_state": {"method": "r²SCAN", "program": "dft", "energy_above_hull_meV_per_atom": 60, "magnetic_order": "none"}, "notes_on_the_results": {"notes": ["The plasma frequency is 4.53 eV in the ab plane and 4.18 along c, with a root mean square of 4.41. On their own k-mesh, these sums have 0.37 states per eV and atom at the Fermi level.", "The resistivity times λ is 15.0 × 10⁻¹⁶ Ω m² in the ab plane and 17.1 along c, with a harmonic mean of 15.7."]}, "run_times": {"this_property": ["r²SCAN single point with band energies (11 atoms, 256 k-points, bands at 50 k-points): 11 s on 4 vCPUs (AMD EPYC).", "r²SCAN single point with band energies, 6 runs (11 atoms, 256 k-points): from 5 s (bands at 126 k-points) to 15 s (bands at 320 k-points) on 16 vCPUs, summing to 60 s.", "BoltzTraP2, band interpolation and Boltzmann transport, 4 runs (11 atoms, 5 bands): from 5 s (50 irreducible k-points) to 9 s (702 irreducible k-points) on 4 vCPUs (AMD EPYC), summing to 25 s.", "Together these used 18 vCPU-minutes."]}}